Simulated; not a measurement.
{"formula": "Ta6Ga5", "space_group": "P6_3/mmc", "property": "electric field gradients and quadrupole couplings", "method": {"name": "r²SCAN", "program": "dft", "known_error": "In our tests on 74 crystals, 83 quadrupole couplings of various elements lay typically 10% from the measured ones, and within 25% four times in five, though small ones can be far off."}, "notes": ["The gradients are for atoms at rest. Vzz is the tensor's principal value of largest size. A coupling is the size of eQVzz/h, for the isotope's tabulated quadrupole moment Q (Stone, IAEA, INDC(NDS)-0833, 2021). A site's number counts its element's sites in the structure's order.", "Spin–orbit coupling is left out, which can move the gradients at and beside Ta. In our tests it moved some heavy elements' by next to nothing, and Bi's in Bi₂Se₃ by over half."], "caution": "Some of these results are doubtful; see the notes after them.", "structure": {"cell": {"a": 8.882, "c": 5.442}, "sites": [["Ta", "6g", 0.5, 0, 0], ["Ta", "6h", 0.1527, 0.3054, 0.25], ["Ga", "2a", 0, 0, 0], ["Ga", "2c", "1/3", "2/3", 0.25], ["Ga", "6h", 0.7944, 0.5888, 0.25]], "relaxed_in": "r²SCAN", "starting_structure": "a calculated one from the Materials Project"}, "values": {"sites": {"Ta1": {"Vzz_1e21_V_per_m2": 33.2, "asymmetry": 0.07, "isotope": "181Ta", "quadrupole_coupling_size_MHz": 2546, "highest_NQR_line_MHz": 545}, "Ta2": {"Vzz_1e21_V_per_m2": -8.89, "asymmetry": 0.38, "isotope": "181Ta", "quadrupole_coupling_size_MHz": 682, "highest_NQR_line_MHz": 144}, "Ga1": {"Vzz_1e21_V_per_m2": 5.07, "asymmetry": 0.0, "Vzz_axis": "along c (towards a neighbouring Ga)", "isotope": "69Ga", "quadrupole_coupling_size_MHz": 21.0, "highest_NQR_line_MHz": 10.5}, "Ga2": {"Vzz_1e21_V_per_m2": 12.5, "asymmetry": 0.0, "Vzz_axis": "along c", "isotope": "69Ga", "quadrupole_coupling_size_MHz": 51.7, "highest_NQR_line_MHz": 25.8}, "Ga3": {"Vzz_1e21_V_per_m2": 13.6, "asymmetry": 0.76, "Vzz_axis": "at right angles to c", "isotope": "69Ga", "quadrupole_coupling_size_MHz": 56.2, "highest_NQR_line_MHz": 30.7}}}, "ground_state": {"method": "r²SCAN", "program": "dft", "energy_above_hull_meV_per_atom": 82, "magnetic_order": "none"}, "notes_on_the_results": {"notes": ["By Löwdin's projections, Ga1's p orbital along the axis of Vzz holds 0.73 electrons, and the two across it 0.85 each on average; Ga2's p orbital along the axis of Vzz holds 0.59 electrons, and the two across it 0.88 each on average; Ga3's p orbital along the axis of Vzz holds 0.62 electrons, and the two across it 0.91 each on average. These counts move charge from anions to cations, so they compare only between sites with like neighbours, and to about 0.03 electron. In our tests such counts followed large changes of a gradient, but not always those of about 10%.", "At Ta1 and Ta2, a coarser mesh of k-points may change the gradient by up to a quarter, or by 0.04 × 10²¹ V/m² where it is small."]}, "run_times": {"this_property": ["r²SCAN single point with electric field gradients, 2 runs (22 atoms): 16 s (588 k-points) and 24 s (324 k-points) on 16 vCPUs (AMD EPYC).", "r²SCAN single point (22 atoms, 324 k-points): 25 s on 16 vCPUs (AMD EPYC).", "Together these used 17 vCPU-minutes."]}}